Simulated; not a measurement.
{"formula": "Ni3B7O13Cl", "space_group": "F-43c", "property": "surface energy and band edges", "of": {"face": "(3 1 1)", "terminations": ["O (out of BO), with 2 Ni (out of Ni3O2) at 0.27 Å, 2 O (out of 3 O) at 0.42 Å, O at 0.84 Å, B5OCl at 1.20 Å, O at 1.48 Å, 3 O at 1.61 Å, BO at 1.77 Å and Ni3O2 at 2.08 Å beneath it as cut", "BO, with O (out of 3 O) at 0.22 Å, NiO2 (out of Ni3O2) at 0.33 Å, B (out of BO) at 0.67 Å and 3 O at 0.79 Å beneath it as cut"]}, "method": {"name": "r²SCAN+U (U = 2.4 eV on Ni) on a slab", "program": "dft"}, "notes": ["The cut isn't flat, but goes round some atoms.", "The cut breaks 6.7 B–O (1.43 to 1.67 Å), 5.9 Ni–O (2.01 Å) and 4.2 Ni–Cl (3.00 Å) bonds per nm², for the two new faces together.", "The slab's two sides differ, so its energy and stress are their means, and any pair of numbers is in the order of the terminations.", "With a U, the d or f electrons at a face may have several states, and no other was sought.", "The slab is bare and stoichiometric. A learned potential (PET-OMat) chose its cut.", "The remaining notes are on the crystal's structure and ground state.", "In our tests on oxides of divalent Mn or Ni, the gap in r²SCAN with a U was mostly too narrow, by up to 1.8 eV.", "r²SCAN+U can choose the wrong magnetic order, or give one to a crystal that really has none."], "caution": "Some of these results are doubtful; see the notes after them.", "values": {"mean_surface_energy_J_per_m2": null, "ionisation_energy_eV": null, "electron_affinity_eV": null}, "structure": {"cell": {"a": 11.988}, "sites": [["Ni", "24c", 0, 0.25, 0.25], ["B", "24d", 0.25, 0, 0], ["B", "32e", 0.0805, 0.0805, 0.0805], ["O", "8a", 0, 0, 0], ["O", "96h", 0.0182, 0.0984, 0.1803], ["Cl", "8b", 0.25, 0.25, 0.25]], "relaxed_in": "r²SCAN+U (U = 2.4 eV on Ni)", "starting_structure": "a calculated one from the Materials Cloud three-dimensional crystals database, as copied in the data set Massive Atomic Diversity", "slab": {"atoms": 240, "thickness_A": 18.1, "surface_cell": {"a": 8.48, "b": 14.68, "gamma": 106.8}}}, "ground_state": {"method": "r²SCAN+U", "program": "dft", "energy_above_hull_meV_per_atom": 13, "magnetic_order": "antiferromagnetic"}, "notes_on_the_results": {"notes": ["As cut, the slab has an electric field inside, from a polar cut or from charge that passes between its sides, and it wasn't relaxed. Another termination of this face needn't have one. Such a field tilts a slab's levels, and makes its energy depend on its thickness. So its figures are unreliable, and none is given as a value.", "The remaining notes are on the crystal's structure and ground state.", "The crystal lies 13 meV per atom above another structure of this formula, in space group Pca2_1."], "on_the_method": {"known_error": "None applies, since it gives no value."}}, "run_times": {"this_property": ["The learned potential PET-OMat, first guess at the structure, which DFT may not use (48 atoms): 13 s on 4 vCPUs (AMD EPYC).", "The learned potential PET-OMat, screening and relaxations of candidate slabs, 8 runs: from 7 s (at most 96 atoms) to 12 min (at most 200 atoms, 4 faces) on 16 vCPUs, summing to 36 min.", "r²SCAN+U relaxation in a fixed cell, 10 runs (spin-polarised): from 2.1 min (48 atoms, 36 k-points, 8 steps) to 55 min (144 atoms, 25 k-points, cell with vacuum, 9 steps) on 16 vCPUs, summing to 1.9 h.", "r²SCAN+U relaxation in a fixed cell, 3 runs (spin-polarised): from 11 min (48 atoms, 504 k-points, 9 steps) to 1.7 h (240 atoms, 15 k-points, cell with vacuum, 15 steps) on 32 vCPUs (Intel Xeon), summing to 2.1 h.", "r²SCAN+U single point, 23 runs (spin-polarised): from 28 s (48 atoms, 36 k-points) to 72 min (288 atoms, 6 k-points, cell with vacuum) on 16 vCPUs, summing to 6.6 h.", "r²SCAN+U single point, 5 runs (spin-polarised, cell with vacuum): from 25 min (240 atoms, 28 k-points) to 2.3 h (288 atoms, 21 k-points) on 32 vCPUs (Intel Xeon), summing to 6.8 h.", "r²SCAN+U single point with band energies, 3 runs (spin-polarised): from 10 s (48 atoms, 16 k-points, bands at 1 k-point) to 37 min (144 atoms, 49 k-points, bands at 20 k-points, cell with vacuum) on 16 vCPUs, summing to 49 min.", "r²SCAN+U single point with band energies (240 atoms, 28 k-points, bands at 17 k-points, spin-polarised, cell with vacuum): 44 min on 32 vCPUs (Intel Xeon).", "HSE06 single point (48 atoms, 16 k-points, spin-polarised): 42 s on 16 vCPUs (AMD EPYC).", "Together these used 465 vCPU-hours.", "These runs were for 8 cuts of its faces together."]}}